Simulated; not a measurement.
{"formula": "Fe3Rh2Pt", "space_group": "P4/mmm", "property": "magnetic moments under pressure", "method": {"name": "r²SCAN, from cells of slightly less and more volume with the shape and atoms relaxed, at 0 K", "program": "dft", "known_error": "In our tests of r²SCAN on three strongly magnetic metals, the net moment's fall with pressure was within 12% of the measured one in two of them, but three times too small in YFe₂, and in 29 crystals whose d ln m/d ln V was 1 or more, another meta-GGA found no magnetic order in half, and typically differed by a factor of two in the rest."}, "notes": ["The values leave out spin–orbit coupling.", "The remaining notes are on the crystal's structure and ground state.", "r²SCAN puts the magnetic metals Cr, Fe and Co too low in energy beside many of their compounds, so one that has been made can seem unstable, most of all where that element is among its competing phases.", "r²SCAN can give a metal moments that are too large, or that the real one lacks, and can choose the wrong order."], "caution": "The crystal's structure or ground state is in some doubt; see the notes after the results.", "values": {"log_moment_slope_with_log_volume": 0.48, "hydrostatic_bulk_modulus_GPa": 212}, "structure": {"cell": {"a": 2.816, "c": 10.162}, "sites": [["Fe", "1a", 0, 0, 0], ["Fe", "2g", 0, 0, 0.3248], ["Rh", "2h", 0.5, 0.5, 0.1641], ["Pt", "1d", 0.5, 0.5, 0.5]], "relaxed_in": "r²SCAN", "starting_structure": "a calculated one from the Alexandria database"}, "ground_state": {"method": "r²SCAN", "program": "dft", "energy_above_hull_meV_per_atom": 39, "magnetic_order": "antiferromagnetic"}, "notes_on_the_results": {"notes": ["With 2% less and more volume (steps of 0.02 in ln V), and the shape and atoms relaxed, in the same magnetic order, the pressure changes by +4.43 and −4.04 GPa, which is a bulk modulus of 212 GPa. Each 1% of volume changes a by 0.41% and c by 0.18%.", "The integral of the spin density's size, which is 1.80 μB per atom, changes by −0.99% when squeezed and by +0.93% when stretched, so d ln m/d ln V is 0.48.", "The remaining notes are on the crystal's structure and ground state.", "Against the structure on which the magnetic orders were first compared, the lowest one's relaxation strains the crystal by up to 1.7% and shifts atoms by up to 0.05 Å."]}, "run_times": {"this_property": ["r²SCAN relaxation in a fixed cell, 5 runs (12 atoms, 675 k-points, spin-polarised): from 26 s (3 steps) to 44 s (4 steps) on 16 vCPUs (Intel Xeon), summing to 2.7 min."]}}